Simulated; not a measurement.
{"series": "Core levels of the products of the adsorption of Hacac on hydroxylated crystalline oxides", "what_changes": "the oxide", "about": "These values are gathered from the members' own records, and the series may have further members that aren't given here. A pair of members is compared in the methods that have both. The methods disagree on it if two put it in opposite orders, each by more than any stated margin, and it's otherwise too close to tell if one is within that margin. Signs are counted likewise. A percentage is null where the mean size is within the margin. Agreement between methods doesn't show that they're right.", "quantities": [{"quantity": "O 1s binding energy from the clean face's vacuum level, in eV", "methods_and_checks": ["Plane-wave PAW DFT in VASP 6.6.1, as the difference of total energies with and without a core hole, corrected on a surface for the hole's periodic images. Each functional takes the same structure, which r²SCAN+rVV10 in our DFT code relaxed, mostly from a learned potential's proposal. Each element's binding energies are tied to one measured line, so the functionals' agreement on their size shows little, and it's their changes between members that test them. The runs have a frozen core, and on our test molecules r²SCAN's 2p shifts of Al, Si, P and S were on average 6 to 7% larger than all-electron PySCF's, by up to 0.6 eV, and some metals' were off by as large a share or more. A small shift whose initial- and final-state parts nearly cancel can be off by a larger one. A member with unlike atoms of an element gives the sort that its note names. Unless the quantity names an element, that atom can be of another element from one member to the next, as the one that binds comes first. Outside metals each face has its own zero, its vacuum level, so a change of binding energy between faces includes that of their potentials, and spectra wouldn't show it as it stands. Members can differ in their site and coverage, and their own records have the known errors."], "members": [{"member": "hydroxylated MgO(111), with 13.1 bridging OH per nm²", "note": "1s of O in C5H7O2 (which has no bond to the surface), bonded to C", "r²SCAN": 534.46, "HSE06": 534.36, "PBEsol": 534.57}, {"member": "hydroxylated wurtzite ZnO(0001), with 5.6 bridging OH per nm²", "note": "1s of O in C5H7O2, bonded to C, and to Zn of the surface; its own record has a doubt", "r²SCAN": 534.96, "HSE06": 534.91, "PBEsol": 534.98}, {"member": "hydroxylated β-Ga₂O₃(010), with 5.8 terminal OH and 5.8 bridging OH per nm²", "note": "1s of O in C5H7O2, bonded to C, and to Ga of the surface; its sort is unchecked against measurements", "r²SCAN": 536.61, "HSE06": 536.56, "PBEsol": 536.62}, {"member": "hydroxylated bixbyite Y₂O₃(111), with 3.1 bridging OH per nm²", "note": "1s of O in C5H7O2, bonded to C, and to 2 Y of the surface; its sort is unchecked against measurements", "r²SCAN": 535.75, "HSE06": 535.68, "PBEsol": 535.81}, {"member": "hydroxylated monoclinic ZrO₂(-111), with 4.5 bridging OH per nm²", "note": "1s of O in C5H7O2, bonded to C, and to 2 Zr of the surface; its sort is unchecked against measurements", "r²SCAN": 536.46, "HSE06": 536.41, "PBEsol": 536.52}, {"member": "hydroxylated bixbyite In₂O₃(111), with 3.4 bridging OH per nm²", "note": "1s of O in C5H7O2, bonded to C, and to In of the surface", "r²SCAN": 535.87, "HSE06": 535.81, "PBEsol": 535.91}, {"member": "hydroxylated hexagonal La₂O₃(0001), with 10.0 OH per nm²", "note": "1s of O in C5H7O2, bonded to C, and to 2 La of the surface; its own record has a doubt; its sort is unchecked against measurements. Its energy was slow to settle, as La₂O₃'s is without a hole too.", "r²SCAN": 535.33, "HSE06": 535.27, "PBEsol": 535.35}, {"member": "hydroxylated monoclinic HfO₂(-111), with 2.3 terminal OH and 2.3 bridging OH per nm²", "note": "1s of O in C5H7O2, bonded to C, and to Hf of the surface; its sort is unchecked against measurements", "r²SCAN": 536.76, "HSE06": 536.7, "PBEsol": 536.81}], "agreement": {"margin": 0.1, "all methods": {"on_each_member's_sign": {"agree": 8, "disagree": 0}, "on_each_pair's_order": {"agree": 26, "disagree": 0, "too_close_to_tell": 2}}, "HSE06 against r²SCAN": {"on_each_member's_sign": {"agree": 8, "disagree": 0}, "on_each_pair's_order": {"agree": 28, "disagree": 0}, "mean_difference": -0.0625, "mean_absolute_difference_as_percent_of_the_mean_size": 0.0, "mean_absolute_difference_in_changes_between_members_as_percent_of_their_mean_size": 1.7}, "PBEsol against r²SCAN": {"on_each_member's_sign": {"agree": 8, "disagree": 0}, "on_each_pair's_order": {"agree": 26, "disagree": 0, "too_close_to_tell": 2}, "mean_difference": 0.0462, "mean_absolute_difference_as_percent_of_the_mean_size": 0.0, "mean_absolute_difference_in_changes_between_members_as_percent_of_their_mean_size": 3.7}}}, {"quantity": "shift from free Hacac's O bonded to C, in eV", "methods_and_checks": ["Plane-wave PAW DFT in VASP 6.6.1, as the difference of total energies with and without a core hole, corrected on a surface for the hole's periodic images. Each functional takes the same structure, which r²SCAN+rVV10 in our DFT code relaxed, mostly from a learned potential's proposal. Each element's binding energies are tied to one measured line, so the functionals' agreement on their size shows little, and it's their changes between members that test them. The runs have a frozen core, and on our test molecules r²SCAN's 2p shifts of Al, Si, P and S were on average 6 to 7% larger than all-electron PySCF's, by up to 0.6 eV, and some metals' were off by as large a share or more. A small shift whose initial- and final-state parts nearly cancel can be off by a larger one. A member with unlike atoms of an element gives the sort that its note names. Unless the quantity names an element, that atom can be of another element from one member to the next, as the one that binds comes first. Outside metals each face has its own zero, its vacuum level, so a change of binding energy between faces includes that of their potentials, and spectra wouldn't show it as it stands. Members can differ in their site and coverage, and their own records have the known errors."], "members": [{"member": "hydroxylated MgO(111), with 13.1 bridging OH per nm²", "note": "1s of O in C5H7O2 (which has no bond to the surface), bonded to C; counted from free Hacac's O bonded to C", "r²SCAN": -2.75, "HSE06": -2.83, "PBEsol": -2.76}, {"member": "hydroxylated wurtzite ZnO(0001), with 5.6 bridging OH per nm²", "note": "1s of O in C5H7O2, bonded to C, and to Zn of the surface; counted from free Hacac's O bonded to C; its own record has a doubt", "r²SCAN": -2.25, "HSE06": -2.27, "PBEsol": -2.35}, {"member": "hydroxylated β-Ga₂O₃(010), with 5.8 terminal OH and 5.8 bridging OH per nm²", "note": "1s of O in C5H7O2, bonded to C, and to Ga of the surface; counted from free Hacac's O bonded to C; its sort is unchecked against measurements", "r²SCAN": -0.61, "HSE06": -0.63, "PBEsol": -0.71}, {"member": "hydroxylated bixbyite Y₂O₃(111), with 3.1 bridging OH per nm²", "note": "1s of O in C5H7O2, bonded to C, and to 2 Y of the surface; counted from free Hacac's O bonded to C; its sort is unchecked against measurements", "r²SCAN": -1.46, "HSE06": -1.51, "PBEsol": -1.52}, {"member": "hydroxylated monoclinic ZrO₂(-111), with 4.5 bridging OH per nm²", "note": "1s of O in C5H7O2, bonded to C, and to 2 Zr of the surface; counted from free Hacac's O bonded to C; its sort is unchecked against measurements", "r²SCAN": -0.76, "HSE06": -0.77, "PBEsol": -0.81}, {"member": "hydroxylated bixbyite In₂O₃(111), with 3.4 bridging OH per nm²", "note": "1s of O in C5H7O2, bonded to C, and to In of the surface; counted from free Hacac's O bonded to C", "r²SCAN": -1.34, "HSE06": -1.37, "PBEsol": -1.42}, {"member": "hydroxylated hexagonal La₂O₃(0001), with 10.0 OH per nm²", "note": "1s of O in C5H7O2, bonded to C, and to 2 La of the surface; counted from free Hacac's O bonded to C; its own record has a doubt; its sort is unchecked against measurements. Its energy was slow to settle, as La₂O₃'s is without a hole too.", "r²SCAN": -1.88, "HSE06": -1.91, "PBEsol": -1.98}, {"member": "hydroxylated monoclinic HfO₂(-111), with 2.3 terminal OH and 2.3 bridging OH per nm²", "note": "1s of O in C5H7O2, bonded to C, and to Hf of the surface; counted from free Hacac's O bonded to C; its sort is unchecked against measurements", "r²SCAN": -0.46, "HSE06": -0.49, "PBEsol": -0.52}], "agreement": {"margin": 0.1, "all methods": {"on_each_member's_sign": {"agree": 8, "disagree": 0}, "on_each_pair's_order": {"agree": 26, "disagree": 0, "too_close_to_tell": 2}}, "HSE06 against r²SCAN": {"on_each_member's_sign": {"agree": 8, "disagree": 0}, "on_each_pair's_order": {"agree": 28, "disagree": 0}, "mean_difference": -0.0338, "mean_absolute_difference_as_percent_of_the_mean_size": 2.3, "mean_absolute_difference_in_changes_between_members_as_percent_of_their_mean_size": 2.4}, "PBEsol against r²SCAN": {"on_each_member's_sign": {"agree": 8, "disagree": 0}, "on_each_pair's_order": {"agree": 26, "disagree": 0, "too_close_to_tell": 2}, "mean_difference": -0.07, "mean_absolute_difference_as_percent_of_the_mean_size": 4.9, "mean_absolute_difference_in_changes_between_members_as_percent_of_their_mean_size": 3.7}}}, {"quantity": "C 1s binding energy from the clean face's vacuum level, in eV", "methods_and_checks": ["Plane-wave PAW DFT in VASP 6.6.1, as the difference of total energies with and without a core hole, corrected on a surface for the hole's periodic images. Each functional takes the same structure, which r²SCAN+rVV10 in our DFT code relaxed, mostly from a learned potential's proposal. Each element's binding energies are tied to one measured line, so the functionals' agreement on their size shows little, and it's their changes between members that test them. The runs have a frozen core, and on our test molecules r²SCAN's 2p shifts of Al, Si, P and S were on average 6 to 7% larger than all-electron PySCF's, by up to 0.6 eV, and some metals' were off by as large a share or more. A small shift whose initial- and final-state parts nearly cancel can be off by a larger one. A member with unlike atoms of an element gives the sort that its note names. Unless the quantity names an element, that atom can be of another element from one member to the next, as the one that binds comes first. Outside metals each face has its own zero, its vacuum level, so a change of binding energy between faces includes that of their potentials, and spectra wouldn't show it as it stands. Members can differ in their site and coverage, and their own records have the known errors."], "members": [{"member": "hydroxylated MgO(111), with 13.1 bridging OH per nm²", "note": "1s of C in C5H7O2 (which has no bond to the surface), bonded to O and 2 C; its own record has a doubt. Its energy was slow to settle, probably as electrons drifted into a level that the hole pulls down, so every functional's value may include some or all of that transfer.", "r²SCAN": 290.18, "HSE06": 290.35, "PBEsol": 290.16}, {"member": "hydroxylated wurtzite ZnO(0001), with 5.6 bridging OH per nm²", "note": "1s of C in C5H7O2, bonded to O and 2 C; its own record has a doubt. Its energy was slow to settle, probably as electrons drifted into a level that the hole pulls down, so every functional's value may include some or all of that transfer.", "r²SCAN": 290.43, "HSE06": 290.71, "PBEsol": 290.33}, {"member": "hydroxylated β-Ga₂O₃(010), with 5.8 terminal OH and 5.8 bridging OH per nm²", "note": "1s of C in C5H7O2, bonded to O and 2 C; its sort is unchecked against measurements", "r²SCAN": 292.1, "HSE06": 292.35, "PBEsol": 291.99}, {"member": "hydroxylated bixbyite Y₂O₃(111), with 3.1 bridging OH per nm²", "note": "1s of C in C5H7O2, bonded to O and 2 C; its own record has a doubt; its sort is unchecked against measurements. Its energy was slow to settle, probably as electrons drifted into a level that the hole pulls down, so every functional's value may include some or all of that transfer.", "r²SCAN": 291.18, "HSE06": 291.44, "PBEsol": 291.11}, {"member": "hydroxylated monoclinic ZrO₂(-111), with 4.5 bridging OH per nm²", "note": "1s of C in C5H7O2, bonded to O and 2 C; its own record has a doubt; its sort is unchecked against measurements. Its energy was slow to settle, probably as electrons drifted into a level that the hole pulls down, so every functional's value may include some or all of that transfer.", "r²SCAN": 291.71, "HSE06": 291.95, "PBEsol": 291.64}, {"member": "hydroxylated bixbyite In₂O₃(111), with 3.4 bridging OH per nm²", "note": "1s of C in C5H7O2, bonded to O and 2 C; its own record has a doubt. Its energy was slow to settle, probably as electrons drifted into a level that the hole pulls down, so every functional's value may include some or all of that transfer.", "r²SCAN": 291.36, "HSE06": 291.6, "PBEsol": 291.28}, {"member": "hydroxylated hexagonal La₂O₃(0001), with 10.0 OH per nm²", "note": "1s of C in C5H7O2, bonded to O and 2 C; its own record has a doubt; its sort is unchecked against measurements. Its energy was slow to settle, as La₂O₃'s is without a hole too.", "r²SCAN": 290.9, "HSE06": 291.13, "PBEsol": 290.84}, {"member": "hydroxylated monoclinic HfO₂(-111), with 2.3 terminal OH and 2.3 bridging OH per nm²", "note": "1s of C in C5H7O2, bonded to O and 2 C; its own record has a doubt; its sort is unchecked against measurements. Its energy was slow to settle, probably as electrons drifted into a level that the hole pulls down, so every functional's value may include some or all of that transfer.", "HSE06": 292.46, "PBEsol": 292.17}]}, {"quantity": "shift from free Hacac's C bonded to O and 2 C, in eV", "methods_and_checks": ["Plane-wave PAW DFT in VASP 6.6.1, as the difference of total energies with and without a core hole, corrected on a surface for the hole's periodic images. Each functional takes the same structure, which r²SCAN+rVV10 in our DFT code relaxed, mostly from a learned potential's proposal. Each element's binding energies are tied to one measured line, so the functionals' agreement on their size shows little, and it's their changes between members that test them. The runs have a frozen core, and on our test molecules r²SCAN's 2p shifts of Al, Si, P and S were on average 6 to 7% larger than all-electron PySCF's, by up to 0.6 eV, and some metals' were off by as large a share or more. A small shift whose initial- and final-state parts nearly cancel can be off by a larger one. A member with unlike atoms of an element gives the sort that its note names. Unless the quantity names an element, that atom can be of another element from one member to the next, as the one that binds comes first. Outside metals each face has its own zero, its vacuum level, so a change of binding energy between faces includes that of their potentials, and spectra wouldn't show it as it stands. Members can differ in their site and coverage, and their own records have the known errors."], "members": [{"member": "hydroxylated MgO(111), with 13.1 bridging OH per nm²", "note": "1s of C in C5H7O2 (which has no bond to the surface), bonded to O and 2 C; counted from free Hacac's C bonded to O and 2 C (the mean of 2 such atoms, at 292.87 eV in r²SCAN); its own record has a doubt. Its energy was slow to settle, probably as electrons drifted into a level that the hole pulls down, so every functional's value may include some or all of that transfer.", "r²SCAN": -2.68, "HSE06": -2.69, "PBEsol": -2.69}, {"member": "hydroxylated wurtzite ZnO(0001), with 5.6 bridging OH per nm²", "note": "1s of C in C5H7O2, bonded to O and 2 C; counted from free Hacac's C bonded to O and 2 C (the mean of 2 such atoms, at 292.87 eV in r²SCAN); its own record has a doubt. Its energy was slow to settle, probably as electrons drifted into a level that the hole pulls down, so every functional's value may include some or all of that transfer.", "r²SCAN": -2.44, "HSE06": -2.33, "PBEsol": -2.52}, {"member": "hydroxylated β-Ga₂O₃(010), with 5.8 terminal OH and 5.8 bridging OH per nm²", "note": "1s of C in C5H7O2, bonded to O and 2 C; counted from free Hacac's C bonded to O and 2 C (the mean of 2 such atoms, at 292.87 eV in r²SCAN); its sort is unchecked against measurements", "r²SCAN": -0.76, "HSE06": -0.69, "PBEsol": -0.86}, {"member": "hydroxylated bixbyite Y₂O₃(111), with 3.1 bridging OH per nm²", "note": "1s of C in C5H7O2, bonded to O and 2 C; counted from free Hacac's C bonded to O and 2 C (the mean of 2 such atoms, at 292.87 eV in r²SCAN); its own record has a doubt; its sort is unchecked against measurements. Its energy was slow to settle, probably as electrons drifted into a level that the hole pulls down, so every functional's value may include some or all of that transfer.", "r²SCAN": -1.69, "HSE06": -1.61, "PBEsol": -1.74}, {"member": "hydroxylated monoclinic ZrO₂(-111), with 4.5 bridging OH per nm²", "note": "1s of C in C5H7O2, bonded to O and 2 C; counted from free Hacac's C bonded to O and 2 C (the mean of 2 such atoms, at 292.87 eV in r²SCAN); its own record has a doubt; its sort is unchecked against measurements. Its energy was slow to settle, probably as electrons drifted into a level that the hole pulls down, so every functional's value may include some or all of that transfer.", "r²SCAN": -1.15, "HSE06": -1.09, "PBEsol": -1.22}, {"member": "hydroxylated bixbyite In₂O₃(111), with 3.4 bridging OH per nm²", "note": "1s of C in C5H7O2, bonded to O and 2 C; counted from free Hacac's C bonded to O and 2 C (the mean of 2 such atoms, at 292.87 eV in r²SCAN); its own record has a doubt. Its energy was slow to settle, probably as electrons drifted into a level that the hole pulls down, so every functional's value may include some or all of that transfer.", "r²SCAN": -1.51, "HSE06": -1.45, "PBEsol": -1.57}, {"member": "hydroxylated hexagonal La₂O₃(0001), with 10.0 OH per nm²", "note": "1s of C in C5H7O2, bonded to O and 2 C; counted from free Hacac's C bonded to O and 2 C (the mean of 2 such atoms, at 292.87 eV in r²SCAN); its own record has a doubt; its sort is unchecked against measurements. Its energy was slow to settle, as La₂O₃'s is without a hole too.", "r²SCAN": -1.97, "HSE06": -1.92, "PBEsol": -2.02}, {"member": "hydroxylated monoclinic HfO₂(-111), with 2.3 terminal OH and 2.3 bridging OH per nm²", "note": "1s of C in C5H7O2, bonded to O and 2 C; counted from free Hacac's C bonded to O and 2 C (the mean of 2 such atoms, at 292.87 eV in r²SCAN); its own record has a doubt; its sort is unchecked against measurements. Its energy was slow to settle, probably as electrons drifted into a level that the hole pulls down, so every functional's value may include some or all of that transfer.", "HSE06": -0.59, "PBEsol": -0.68}]}, {"quantity": "shift from free Hacac's C bonded to H and 2 C, in eV", "methods_and_checks": ["Plane-wave PAW DFT in VASP 6.6.1, as the difference of total energies with and without a core hole, corrected on a surface for the hole's periodic images. Each functional takes the same structure, which r²SCAN+rVV10 in our DFT code relaxed, mostly from a learned potential's proposal. Each element's binding energies are tied to one measured line, so the functionals' agreement on their size shows little, and it's their changes between members that test them. The runs have a frozen core, and on our test molecules r²SCAN's 2p shifts of Al, Si, P and S were on average 6 to 7% larger than all-electron PySCF's, by up to 0.6 eV, and some metals' were off by as large a share or more. A small shift whose initial- and final-state parts nearly cancel can be off by a larger one. A member with unlike atoms of an element gives the sort that its note names. Unless the quantity names an element, that atom can be of another element from one member to the next, as the one that binds comes first. Outside metals each face has its own zero, its vacuum level, so a change of binding energy between faces includes that of their potentials, and spectra wouldn't show it as it stands. Members can differ in their site and coverage, and their own records have the known errors."], "members": [{"member": "hydroxylated MgO(111), with 13.1 bridging OH per nm²", "note": "1s of C in C5H7O2 (which has no bond to the surface), bonded to H and 2 C; counted from free Hacac's C bonded to H and 2 C", "r²SCAN": -2.7, "HSE06": -2.75, "PBEsol": -2.69}, {"member": "hydroxylated wurtzite ZnO(0001), with 5.6 bridging OH per nm²", "note": "1s of C in C5H7O2, bonded to H and 2 C; counted from free Hacac's C bonded to H and 2 C; its own record has a doubt", "r²SCAN": -2.27, "HSE06": -2.25, "PBEsol": -2.35}, {"member": "hydroxylated β-Ga₂O₃(010), with 5.8 terminal OH and 5.8 bridging OH per nm²", "note": "1s of C in C5H7O2, bonded to H and 2 C; counted from free Hacac's C bonded to H and 2 C; its sort is unchecked against measurements", "r²SCAN": -0.7, "HSE06": -0.68, "PBEsol": -0.76}, {"member": "hydroxylated bixbyite Y₂O₃(111), with 3.1 bridging OH per nm²", "note": "1s of C in C5H7O2, bonded to H and 2 C; counted from free Hacac's C bonded to H and 2 C; its sort is unchecked against measurements", "r²SCAN": -1.55, "HSE06": -1.56, "PBEsol": -1.59}, {"member": "hydroxylated monoclinic ZrO₂(-111), with 4.5 bridging OH per nm²", "note": "1s of C in C5H7O2, bonded to H and 2 C; counted from free Hacac's C bonded to H and 2 C; its sort is unchecked against measurements", "r²SCAN": -1.14, "HSE06": -1.13, "PBEsol": -1.18}, {"member": "hydroxylated bixbyite In₂O₃(111), with 3.4 bridging OH per nm²", "note": "1s of C in C5H7O2, bonded to H and 2 C; counted from free Hacac's C bonded to H and 2 C", "r²SCAN": -1.47, "HSE06": -1.48, "PBEsol": -1.52}, {"member": "hydroxylated hexagonal La₂O₃(0001), with 10.0 OH per nm²", "note": "1s of C in C5H7O2, bonded to H and 2 C; counted from free Hacac's C bonded to H and 2 C; its own record has a doubt; its sort is unchecked against measurements. Its energy was slow to settle, as La₂O₃'s is without a hole too.", "r²SCAN": -1.99, "HSE06": -1.98, "PBEsol": -2.05}, {"member": "hydroxylated monoclinic HfO₂(-111), with 2.3 terminal OH and 2.3 bridging OH per nm²", "note": "1s of C in C5H7O2, bonded to H and 2 C; counted from free Hacac's C bonded to H and 2 C; its sort is unchecked against measurements", "PBEsol": -0.66}]}, {"quantity": "shift from free Hacac's C bonded to 3 H and C, in eV", "methods_and_checks": ["Plane-wave PAW DFT in VASP 6.6.1, as the difference of total energies with and without a core hole, corrected on a surface for the hole's periodic images. Each functional takes the same structure, which r²SCAN+rVV10 in our DFT code relaxed, mostly from a learned potential's proposal. Each element's binding energies are tied to one measured line, so the functionals' agreement on their size shows little, and it's their changes between members that test them. The runs have a frozen core, and on our test molecules r²SCAN's 2p shifts of Al, Si, P and S were on average 6 to 7% larger than all-electron PySCF's, by up to 0.6 eV, and some metals' were off by as large a share or more. A small shift whose initial- and final-state parts nearly cancel can be off by a larger one. A member with unlike atoms of an element gives the sort that its note names. Unless the quantity names an element, that atom can be of another element from one member to the next, as the one that binds comes first. Outside metals each face has its own zero, its vacuum level, so a change of binding energy between faces includes that of their potentials, and spectra wouldn't show it as it stands. Members can differ in their site and coverage, and their own records have the known errors."], "members": [{"member": "hydroxylated MgO(111), with 13.1 bridging OH per nm²", "note": "1s of C in C5H7O2 (which has no bond to the surface), bonded to 3 H and C; counted from free Hacac's C bonded to 3 H and C (the mean of 2 such atoms, at 291.05 eV in r²SCAN, which lie from 290.88 to 291.21)", "r²SCAN": -2.4, "HSE06": -2.41, "PBEsol": -2.41}, {"member": "hydroxylated wurtzite ZnO(0001), with 5.6 bridging OH per nm²", "note": "1s of C in C5H7O2, bonded to 3 H and C; counted from free Hacac's C bonded to 3 H and C (the mean of 2 such atoms, at 291.05 eV in r²SCAN, which lie from 290.88 to 291.21); its own record has a doubt", "r²SCAN": -2.08, "HSE06": -2.02, "PBEsol": -2.17}, {"member": "hydroxylated β-Ga₂O₃(010), with 5.8 terminal OH and 5.8 bridging OH per nm²", "note": "1s of C in C5H7O2, bonded to 3 H and C; the mean of 1 at -1.13 and 1 at -0.40 in r²SCAN; counted from free Hacac's C bonded to 3 H and C (the mean of 2 such atoms, at 291.05 eV in r²SCAN, which lie from 290.88 to 291.21); its sort is unchecked against measurements", "r²SCAN": -0.77, "HSE06": -0.73, "PBEsol": -0.84}, {"member": "hydroxylated bixbyite Y₂O₃(111), with 3.1 bridging OH per nm²", "note": "1s of C in C5H7O2, bonded to 3 H and C; counted from free Hacac's C bonded to 3 H and C (the mean of 2 such atoms, at 291.05 eV in r²SCAN, which lie from 290.88 to 291.21); its sort is unchecked against measurements", "r²SCAN": -1.51, "HSE06": -1.5, "PBEsol": -1.56}, {"member": "hydroxylated monoclinic ZrO₂(-111), with 4.5 bridging OH per nm²", "note": "1s of C in C5H7O2, bonded to 3 H and C; counted from free Hacac's C bonded to 3 H and C (the mean of 2 such atoms, at 291.05 eV in r²SCAN, which lie from 290.88 to 291.21); its sort is unchecked against measurements", "r²SCAN": -1.2, "HSE06": -1.18, "PBEsol": -1.26}, {"member": "hydroxylated bixbyite In₂O₃(111), with 3.4 bridging OH per nm²", "note": "1s of C in C5H7O2, bonded to 3 H and C; counted from free Hacac's C bonded to 3 H and C (the mean of 2 such atoms, at 291.05 eV in r²SCAN, which lie from 290.88 to 291.21)", "r²SCAN": -1.65, "HSE06": -1.64, "PBEsol": -1.69}, {"member": "hydroxylated hexagonal La₂O₃(0001), with 10.0 OH per nm²", "note": "1s of C in C5H7O2, bonded to 3 H and C; counted from free Hacac's C bonded to 3 H and C (the mean of 2 such atoms, at 291.05 eV in r²SCAN, which lie from 290.88 to 291.21); its own record has a doubt; its sort is unchecked against measurements. Its energy was slow to settle, as La₂O₃'s is without a hole too.", "r²SCAN": -1.9, "HSE06": -1.87, "PBEsol": -1.98}, {"member": "hydroxylated monoclinic HfO₂(-111), with 2.3 terminal OH and 2.3 bridging OH per nm²", "note": "1s of C in C5H7O2, bonded to 3 H and C; counted from free Hacac's C bonded to 3 H and C (the mean of 2 such atoms, at 291.05 eV in r²SCAN, which lie from 290.88 to 291.21); its sort is unchecked against measurements", "r²SCAN": -0.68, "HSE06": -0.67, "PBEsol": -0.72}], "agreement": {"margin": 0.1, "all methods": {"on_each_member's_sign": {"agree": 8, "disagree": 0}, "on_each_pair's_order": {"agree": 27, "disagree": 0, "too_close_to_tell": 1}}, "HSE06 against r²SCAN": {"on_each_member's_sign": {"agree": 8, "disagree": 0}, "on_each_pair's_order": {"agree": 27, "disagree": 0, "too_close_to_tell": 1}, "mean_difference": 0.0212, "mean_absolute_difference_as_percent_of_the_mean_size": 1.6, "mean_absolute_difference_in_changes_between_members_as_percent_of_their_mean_size": 3.4}, "PBEsol against r²SCAN": {"on_each_member's_sign": {"agree": 8, "disagree": 0}, "on_each_pair's_order": {"agree": 27, "disagree": 0, "too_close_to_tell": 1}, "mean_difference": -0.055, "mean_absolute_difference_as_percent_of_the_mean_size": 3.6, "mean_absolute_difference_in_changes_between_members_as_percent_of_their_mean_size": 4.1}}}, {"quantity": "shift from the substrate's own line, of a surface atom that the species has changed, in eV", "methods_and_checks": ["Plane-wave PAW DFT in VASP 6.6.1, as the difference of total energies with and without a core hole, corrected on a surface for the hole's periodic images. Each functional takes the same structure, which r²SCAN+rVV10 in our DFT code relaxed, mostly from a learned potential's proposal. Each element's binding energies are tied to one measured line, so the functionals' agreement on their size shows little, and it's their changes between members that test them. The runs have a frozen core, and on our test molecules r²SCAN's 2p shifts of Al, Si, P and S were on average 6 to 7% larger than all-electron PySCF's, by up to 0.6 eV, and some metals' were off by as large a share or more. A small shift whose initial- and final-state parts nearly cancel can be off by a larger one. A member with unlike atoms of an element gives the sort that its note names. Unless the quantity names an element, that atom can be of another element from one member to the next, as the one that binds comes first. Outside metals each face has its own zero, its vacuum level, so a change of binding energy between faces includes that of their potentials, and spectra wouldn't show it as it stands. Members can differ in their site and coverage, and their own records have the known errors."], "members": [{"member": "hydroxylated MgO(111), with 13.1 bridging OH per nm²", "note": "1s of surface O bonded to 2 H and 3 Mg", "r²SCAN": 3.53, "HSE06": 3.58, "PBEsol": 3.3}, {"member": "hydroxylated wurtzite ZnO(0001), with 5.6 bridging OH per nm²", "note": "2p3/2 of surface Zn bonded to 3 O, and to O of the species; its own record has a doubt. Its polar slab has a field that, by a PBEsol test of one ending, lowers the top's lines against the substrate's own by roughly 0.2 eV, which can be most of a shift.", "r²SCAN": 0.16, "HSE06": 0.22, "PBEsol": 0.13}, {"member": "hydroxylated β-Ga₂O₃(010), with 5.8 terminal OH and 5.8 bridging OH per nm²", "note": "2p3/2 of surface Ga bonded to 5 O, and to O of the species; its sort is unchecked against measurements", "r²SCAN": -0.12, "HSE06": -0.13, "PBEsol": -0.1}, {"member": "hydroxylated bixbyite Y₂O₃(111), with 3.1 bridging OH per nm²", "note": "3d5/2 of surface Y bonded to 5 O, and to 2 O of the species; its sort is unchecked against measurements", "r²SCAN": 0.66, "HSE06": 0.7, "PBEsol": 0.61}, {"member": "hydroxylated monoclinic ZrO₂(-111), with 4.5 bridging OH per nm²", "note": "3d5/2 of surface Zr bonded to 6 O, and to 2 O of the species; its sort is unchecked against measurements", "r²SCAN": 0.45, "HSE06": 0.5, "PBEsol": 0.42}, {"member": "hydroxylated bixbyite In₂O₃(111), with 3.4 bridging OH per nm²", "note": "3d5/2 of surface In bonded to 5 O, and to O of the species; the mean of 1 at 0.12 and 1 at 0.49 in r²SCAN", "r²SCAN": 0.3, "HSE06": 0.31, "PBEsol": 0.29}, {"member": "hydroxylated hexagonal La₂O₃(0001), with 10.0 OH per nm²", "note": "1s of surface O bonded to 2 H and La; its own record has a doubt; its sort is unchecked against measurements. Its energy was slow to settle, as La₂O₃'s is without a hole too.", "r²SCAN": 4.33, "HSE06": 4.42, "PBEsol": 3.92}, {"member": "hydroxylated monoclinic HfO₂(-111), with 2.3 terminal OH and 2.3 bridging OH per nm²", "note": "4f7/2 of surface Hf bonded to 6 O, and to O of the species; its sort is unchecked against measurements", "r²SCAN": 0.12, "HSE06": 0.13, "PBEsol": 0.12}], "agreement": {"margin": 0.1, "all methods": {"on_each_member's_sign": {"agree": 7, "disagree": 0, "too_close_to_tell": 1}, "on_each_pair's_order": {"agree": 26, "disagree": 0, "too_close_to_tell": 2}}, "HSE06 against r²SCAN": {"on_each_member's_sign": {"agree": 8, "disagree": 0}, "on_each_pair's_order": {"agree": 26, "disagree": 0, "too_close_to_tell": 2}, "mean_difference": 0.0375, "mean_absolute_difference_as_percent_of_the_mean_size": 3.3, "mean_absolute_difference_in_changes_between_members_as_percent_of_their_mean_size": 2.2}, "PBEsol against r²SCAN": {"on_each_member's_sign": {"agree": 7, "disagree": 0, "too_close_to_tell": 1}, "on_each_pair's_order": {"agree": 27, "disagree": 0, "too_close_to_tell": 1}, "mean_difference": -0.0925, "mean_absolute_difference_as_percent_of_the_mean_size": 8.1, "mean_absolute_difference_in_changes_between_members_as_percent_of_their_mean_size": 8.6}}}]}